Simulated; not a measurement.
{"material": "Zr5Si3", "space_group": "P6_3/mcm (193)", "method": "Plane-wave PAW DFT in our DFT code, on a perfect, fully ordered crystal, which may really be disordered, or stable only at another pressure or temperature. The main method, r²SCAN, relaxed it at 0 K within its space group, and searched its primitive cell for a lower electronic or magnetic state. Its Fermi surface is in r²SCAN, PBEsol, LAK (the meta-GGA of Lebeda, Aschebrock and Kümmel), HSE06 and r²SCAN with spin–orbit coupling, all from that structure and any moments, with no further search. Spin–orbit coupling is left out unless it's named. The interpolated bands were cut into sheets at a row of energies, for a thermal mean at 295 K, and Chambers's formula was summed over the electrons' semiclassical orbits on them, without magnetic breakdown. Except in any section on phonons, the scattering isn't calculated. Every state is assumed to have either the same mean free path λ or the same relaxation time, whose size then cancels from the weak-field Hall coefficient. In r²SCAN, PBEsol, LAK and r²SCAN with spin–orbit coupling the sheets are the program's coarser ones, since the run with the usual ones failed. The Hall tensors for assumed scattering in r²SCAN, PBEsol, LAK and r²SCAN with spin–orbit coupling, at 295 K, and any bands' parts of them, come instead from further runs, in which our own code summed the weak-field limit of Chambers's formula over the sheets' triangles, with no orbits. Those sheets were cut at the usual accuracy.", "definitions": "The Hall tensor R is that of E = (R B) × J, and is negative for electrons. Its mean is a third of its trace. The Hall density is 1/|eR|, from that mean, and counts the carriers only for a single round pocket. ρλ is the resistivity times an equal path, and its mean is that of the mean conductivity. The Hall mobility is the size of the mean R over the mean resistivity, so in an anisotropic metal it mixes directions. It's left out where the anisotropy is extreme, or puts it above the mobility for every choice of axes. The ballistic conductance is per area of the named plane. x lies along a, y in the plane of a and b, and z at right angles to both.", "tests": "Our tests, as shares of a Hall tensor's largest component (or of 0.5e-10 m³/C, if that is more), for assumed scattering: in the main method, finer meshes and sheets moved about 4,000 metals' tensors at 0 K by a median 0.3%, about one in 100 by over 10%, and the worst by 56%. Our own sum over the triangles stands in for the orbits where the usual sheets failed, where ρλ differs over tenfold between directions, or where the tensors at 0 and 295 K lie very far apart. In PBEsol, VASP with BoltzTraP2 repeated 131 cells of up to 8 atoms within a median 2.5% for equal paths and 5% for equal times, though a tenth were over about 20% off, and the worst 73%. The finer settings moved the mean transverse magnetoresistance at 100 T nm by a median 0.3% of itself and up to 20%, where it's over 0.001%. HSE06's k-mesh is twice as coarse as the others', and neither it nor the phonons' meshes were tested.", "lab_check": "Our Hall coefficients missed their lab check, which was fixed beforehand for equal paths. In 15 nonmagnetic compounds at room temperature, two of them silicides and none an aluminide, the main method's differed from the measured ones by a median 59%, with one sign wrong, and 5 of 14 elements' signs were wrong too. For equal times the compounds' differed by 57%, with no sign wrong. With the phonons' own scattering they differed by 39%, with no sign wrong, in the 14 that gave a value. Most of the measurements are of films or were read off figures, and three doubtful ones were left out. Other studies of three of our worst misses, which we looked for only afterwards, differ from those used by up to tenfold and lie nearer to ours, so these figures may overstate our errors up to twofold.", "series": ["The Si–Zr system: Hall coefficients", "Crystals in P6_3/mcm with 6 Si and 4+6 X in the primitive cell: Hall coefficients", "Crystals in P6_3/mcm with 4+6 Zr and 6 X in the primitive cell: Hall coefficients"], "doubts": ["Some of these results are doubtful; see the notes after them."], "with_the_phonons'_scattering": "Its phonons weren't calculated, so its stability is unchecked too.", "Hall_coefficient_at_295_K_for_assumed_scattering_1e-10_m3_C": {"r²SCAN": {"equal_mean_free_paths": {"field along a": -1.23, "field along c": 3.45, "mean": 0.333}, "equal_relaxation_times": {"field along a": 0.258, "field along c": 11.0, "mean": 3.83}}, "PBEsol": {"equal_mean_free_paths": {"field along a": -1.1, "field along c": 1.9, "mean": -0.101}, "equal_relaxation_times": {"field along a": 0.405, "field along c": 10.4, "mean": 3.72}}, "LAK": {"equal_mean_free_paths": {"field along a": -1.15, "field along c": 4.03, "mean": 0.575}, "equal_relaxation_times": {"field along a": 0.278, "field along c": 11.4, "mean": 3.98}}, "HSE06": {"equal_mean_free_paths": {"field along a": 0.53, "field along c": 11.4, "mean": 4.17}, "equal_relaxation_times": {"field along a": 1.29, "field along c": 14.6, "mean": 5.73}}, "r²SCAN with spin–orbit coupling": {"equal_mean_free_paths": {"field along a": -1.2, "field along c": 3.49, "mean": 0.368}, "equal_relaxation_times": {"field along a": 0.307, "field along c": 11.2, "mean": 3.92}}}, "its_mean_for_equal_paths": {"sign": "The methods disagree on its sign.", "range_across_methods_1e-10_m3_C": 4.27, "as_percent_of_their_mean_size": 380.0, "equal_times_give_the_opposite_sign_in": ["PBEsol"]}, "from_that_mean": {"LAK": {"sign": "as of holes", "Hall_density_1e22_per_cm3": 10.9, "Hall_density_per_atom": 2.09, "Hall_mobility_for_each_nm_of_path_cm2_V_s": 0.22}, "HSE06": {"sign": "as of holes", "Hall_density_1e22_per_cm3": 1.5, "Hall_density_per_atom": 0.289, "Hall_mobility_for_each_nm_of_path_cm2_V_s": 1.5}, "r²SCAN with spin–orbit coupling": {"sign": "as of holes", "Hall_density_1e22_per_cm3": 17.0, "Hall_density_per_atom": 3.27, "Hall_mobility_for_each_nm_of_path_cm2_V_s": 0.141}}, "by_band_in_r²SCAN_for_equal_paths": {"about": "The bands near the Fermi level, upwards in energy, but for those with next to no part. Two that a screw axis sticks together on a face of the zone count as one.", "bands": [{"percent_of_the_conductivity": 52.6, "part_of_the_mean_Hall_coefficient_1e-10_m3_C": 5.28}, {"percent_of_the_conductivity": 47.4, "part_of_the_mean_Hall_coefficient_1e-10_m3_C": -4.94}]}, "magnetoresistance": {"about": "The rise of the resistivity in a field, in % and to no finer than 0.001, for equal paths. It depends only on the field times the path. A mean is over fields and currents along x, y and z. These values have no lab check.", "transverse_mean": {"r²SCAN": {"100 T nm": 1.6, "1000 T nm": 35.0}, "PBEsol": {"100 T nm": 1.6, "1000 T nm": 35.0}, "LAK": {"100 T nm": 1.5, "1000 T nm": 35.0}, "HSE06": {"100 T nm": 1.4, "1000 T nm": 31.0}, "r²SCAN with spin–orbit coupling": {"100 T nm": 1.7, "1000 T nm": 37.0}}, "longitudinal_mean": {"r²SCAN": {"100 T nm": 0.52, "1000 T nm": 9.3}, "PBEsol": {"100 T nm": 0.6, "1000 T nm": 9.6}, "LAK": {"100 T nm": 0.48, "1000 T nm": 9.2}, "HSE06": {"100 T nm": 0.36, "1000 T nm": 8.2}, "r²SCAN with spin–orbit coupling": {"100 T nm": 0.46, "1000 T nm": 8.6}}, "in_r²SCAN_at_100_T_nm": {"field along x": {"current along x": 0.73, "current along y": 1.8, "current along z": 1.2}, "field along y": {"current along x": 1.8, "current along y": 0.73, "current along z": 1.2}, "field along z": {"current along x": 1.6, "current along y": 1.6, "current along z": 0.1}}}, "Fermi_surface": {"r²SCAN": {"rho_lambda_1e-16_ohm_m2": {"along a": 32.3, "along c": 18.7, "mean": 26.0}, "mean_speed_1e5_m_s": 4.17, "ballistic_conductance_1e15_S_m2": {"(0001)": 0.339, "(10-10)": 0.235, "(11-20)": 0.236, "(10-11)": 0.32}}, "PBEsol": {"rho_lambda_1e-16_ohm_m2": {"along a": 31.4, "along c": 18.9, "mean": 25.7}, "mean_speed_1e5_m_s": 3.86, "ballistic_conductance_1e15_S_m2": {"(0001)": 0.336, "(10-10)": 0.241, "(11-20)": 0.242, "(10-11)": 0.322}}, "LAK": {"rho_lambda_1e-16_ohm_m2": {"along a": 32.9, "along c": 18.6, "mean": 26.2}, "mean_speed_1e5_m_s": 4.23, "ballistic_conductance_1e15_S_m2": {"(0001)": 0.339, "(10-10)": 0.231, "(11-20)": 0.232, "(10-11)": 0.32}}, "HSE06": {"rho_lambda_1e-16_ohm_m2": {"along a": 34.0, "along c": 20.3, "mean": 27.8}, "mean_speed_1e5_m_s": 5.03, "ballistic_conductance_1e15_S_m2": {"(0001)": 0.315, "(10-10)": 0.22, "(11-20)": 0.222, "(10-11)": 0.298}}, "r²SCAN with spin–orbit coupling": {"rho_lambda_1e-16_ohm_m2": {"along a": 32.4, "along c": 18.8, "mean": 26.1}, "mean_speed_1e5_m_s": 4.14, "ballistic_conductance_1e15_S_m2": {"(0001)": 0.337, "(10-10)": 0.233, "(11-20)": 0.234, "(10-11)": 0.319}}}, "at_0_K": {"Hall_coefficient_1e-10_m3_C": {"r²SCAN": {"equal_mean_free_paths": {"field along a": -0.974, "field along c": -1.16, "mean": -1.03}, "equal_relaxation_times": {"field along a": 0.344, "field along c": 9.27, "mean": 3.32}}}, "largest_change_of_a_component_with_finer_meshes_and_sheets_in_r²SCAN": {"equal_mean_free_paths": {"1e-10_m3_C": 0.026, "percent_of_the_largest_component": 2.3}, "equal_relaxation_times": {"1e-10_m3_C": 0.03, "percent_of_the_largest_component": 0.3}}}, "copper_calculated_likewise": {"Hall_coefficient_at_295_K_1e-10_m3_C": {"with_the_phonons'_scattering": {"r²SCAN": -0.399, "PBEsol": -0.389, "RPBE": -0.477}, "equal_mean_free_paths": {"r²SCAN": -0.357, "PBEsol": -0.358, "LAK": -0.35, "HSE06": -0.375}, "equal_relaxation_times": {"r²SCAN": -0.452, "PBEsol": -0.453, "LAK": -0.444, "HSE06": -0.472}}, "transverse_magnetoresistance_at_100_T_nm_percent": {"r²SCAN": 0.027, "PBEsol": 0.027, "LAK": 0.027, "HSE06": 0.028}}, "structure_in_r²SCAN": {"conventional_cell": {"lengths_A": [7.9972, 7.9972, 5.5708], "angles_deg": [90.0, 90.0, 120.0]}, "primitive_vectors_A": [[7.9972, 0.0, 0.0], [-3.9986, 6.9258, 0.0], [0.0, 0.0, 5.5708]], "fractional_sites": [["Zr", 0.3333, 0.6667, 0.0], ["Zr", 0.6667, 0.3333, 0.5], ["Zr", 0.6667, 0.3333, 0.0], ["Zr", 0.3333, 0.6667, 0.5], ["Zr", 0.2543, 0.0, 0.25], ["Zr", 0.0, 0.2543, 0.25], ["Zr", 0.7457, 0.7457, 0.25], ["Zr", 0.7457, 0.0, 0.75], ["Zr", 0.0, 0.7457, 0.75], ["Zr", 0.2543, 0.2543, 0.75], ["Si", 0.6115, 0.0, 0.25], ["Si", 0.0, 0.6115, 0.25], ["Si", 0.3885, 0.3885, 0.25], ["Si", 0.3885, 0.0, 0.75], ["Si", 0.0, 0.3885, 0.75], ["Si", 0.6115, 0.6115, 0.75]]}, "notes_on_the_results": {"doubts": ["In HSE06 the program warned of a possible lower state, with a gap or unpaired spins, though true metals can get that warning too. None was searched for.", "For a field along at least one axis, the Hall coefficient's sign depends on the scattering.", "In r²SCAN its bands' parts of the mean Hall coefficient for equal paths nearly cancel, so unequal scattering could change even its sign.", "In PBEsol the Hall tensor's terms change sharply with energy, which our row of energies may not resolve, so at 295 K it may be 10% off or more."]}, "run_times": ["r²SCAN relaxation of the crystal, with a search for lower electronic states, in our DFT code (16 atoms): 140 s on 32 vCPUs (AMD EPYC).", "r²SCAN Fermi sheets at 295 K, with their orbits in a magnetic field, in our DFT code, in which at least one calculation stopped for want of memory: 160 s on 16 vCPUs (Intel Xeon).", "r²SCAN Fermi sheets at 295 K, with their orbits in a magnetic field, in our DFT code (16 atoms): 54 s on 16 vCPUs (Intel Xeon).", "r²SCAN Fermi sheets at 0 K, with their orbits in a magnetic field, in our DFT code, 2 runs (16 atoms): 23 to 83 s each on 16 vCPUs (AMD EPYC 9R45, Intel Xeon).", "PBEsol Fermi sheets at 295 K, with their orbits in a magnetic field, in our DFT code, in which at least one calculation stopped for want of memory: 78 s on 16 vCPUs (Intel Xeon).", "PBEsol Fermi sheets at 295 K, with their orbits in a magnetic field, in our DFT code (16 atoms): 97 s on 16 vCPUs (Intel Xeon).", "Fermi sheets and their orbits in our DFT code, with no result as it ran out of memory: 500 s on 16 vCPUs (Intel Xeon).", "LAK Fermi sheets at 295 K, with their orbits in a magnetic field, in our DFT code (16 atoms): 42 s on 16 vCPUs (Intel Xeon).", "HSE06 Fermi sheets at 295 K, with their orbits in a magnetic field, in our DFT code (16 atoms): 95 s on 16 vCPUs (AMD EPYC).", "r²SCAN with spin–orbit coupling Fermi sheets at 295 K, with their orbits in a magnetic field, in our DFT code, in which at least one calculation stopped for want of memory: 237 s on 16 vCPUs (Intel Xeon).", "r²SCAN with spin–orbit coupling Fermi sheets at 295 K, with their orbits in a magnetic field, in our DFT code (16 atoms): 110 s on 16 vCPUs (Intel Xeon).", "r²SCAN Fermi sheets at 295 K, for the sum over their triangles, in our DFT code (16 atoms): 285 s on 16 vCPUs (Intel Xeon 6975P-C).", "PBEsol Fermi sheets at 295 K, for the sum over their triangles, in our DFT code (16 atoms): 201 s on 16 vCPUs (Intel Xeon).", "LAK Fermi sheets at 295 K, for the sum over their triangles, in our DFT code (16 atoms): 501 s on 16 vCPUs (Intel Xeon).", "r²SCAN with spin–orbit coupling Fermi sheets at 295 K, for the sum over their triangles, in our DFT code (16 atoms): 368 s on 16 vCPUs (AMD EPYC)."]}